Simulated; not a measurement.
{"formula": "Y3IrPtAl2Sn2", "space_group": "Amm2", "property": "plasma frequency and Fermi velocity", "method": {"name": "r²SCAN", "program": "The DFT code and BoltzTraP2 26.3.1", "known_error": "In our tests on 28 metals, its plasma frequencies missed the measured ones by 13% in the median and were mostly too high, most of all in the magnets Fe and FeSn, at 1.7 and 2.6 times the measured."}, "notes": ["BoltzTraP2 interpolated the bands from 480 irreducible k-points. The sums over the Fermi surface are at 300 K, without spin–orbit coupling. The plasma frequency is Drude's, unscreened. All electrons are taken to have one mean free path λ, which isn't calculated. Correlations that make electrons heavier are left out."], "values": {"plasma_frequency_eV": 3.1, "rms_fermi_velocity_1e5_m_per_s": 4.51, "resistivity_times_mean_free_path_1e-16_ohm_m2": 24.7, "lowest_plasma_frequency_eV": 2.71, "highest_plasma_frequency_eV": 3.56, "resistivity_times_mean_free_path_along_best_axis_1e-16_ohm_m2": 18.3, "resistivity_times_mean_free_path_along_worst_axis_1e-16_ohm_m2": 35.0}, "structure": {"cell": {"a": 4.399, "b": 12.196, "c": 7.259}, "sites": [["Y", "2a", 0, 0, 0], ["Y", "4d", 0, 0.1875, 0.3911], ["Ir", "2a", 0, 0, 0.6308], ["Pt", "2b", 0.5, 0, 0.3531], ["Al", "4e", 0.5, 0.1076, 0.6848], ["Sn", "4e", 0.5, 0.1683, 0.0897]], "relaxed_in": "r²SCAN", "starting_structure": "a calculated one from the Open Quantum Materials Database"}, "ground_state": {"method": "r²SCAN", "program": "dft", "energy_above_hull_meV_per_atom": 99, "magnetic_order": "none"}, "notes_on_the_results": {"notes": ["The plasma frequency is 3.56 eV along c, 2.96 along a and 2.71 along b, with a root mean square of 3.10. On their own k-mesh, these sums have 0.39 states per eV and atom at the Fermi level.", "The resistivity times λ is 18.3 × 10⁻¹⁶ Ω m² along c, 26.2 along a and 35.0 along b, with a harmonic mean of 24.7."]}, "run_times": {"this_property": ["r²SCAN single point with band energies (9 atoms, 240 k-points, bands at 74 k-points): 28 s on 4 vCPUs (AMD EPYC).", "r²SCAN single point with band energies, 4 runs (9 atoms, 240 k-points): from 14 s (bands at 180 k-points) to 22 s (bands at 480 k-points) on 16 vCPUs (AMD EPYC), summing to 71 s.", "BoltzTraP2, band interpolation and Boltzmann transport, 3 runs (9 atoms, 5 bands): from 4 s (74 irreducible k-points) to 5 s (480 irreducible k-points) on 4 vCPUs (AMD EPYC), summing to 13 s.", "Together these used 22 vCPU-minutes."]}}